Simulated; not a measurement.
{"formula": "Ti3Co2In3", "space_group": "P-62m", "property": "electric field gradients and quadrupole couplings", "method": {"name": "r²SCAN", "program": "dft", "known_error": "In our tests on 74 crystals, none a known magnet or with a U, 83 quadrupole couplings lay typically 10% from the measured ones, but small ones can be far off, and in four salts with nearly degenerate d orbitals Fe's Mössbauer splittings were mostly 1.6 to 3 times too large."}, "notes": ["The gradients are for atoms at rest. Vzz is the tensor's principal value of largest size. A coupling is the size of eQVzz/h, for the isotope's tabulated quadrupole moment Q (Stone, IAEA, INDC(NDS)-0833, 2021).", "Spin–orbit coupling is left out, which can move the gradients at and beside In. In our tests it moved some heavy elements' by next to nothing, and Bi's in Bi₂Se₃ by over half.", "The gradients are those of the magnetic state, whose order, uneven filling of the orbitals or slight distortion can give a site a gradient or an asymmetry that the structure's symmetry forbids. Where it makes a site's atoms differ, the largest is given. An NQR line leaves out the hyperfine field of that order, which would split it.", "The remaining notes are on the crystal's structure and ground state.", "r²SCAN puts the magnetic metals Cr, Fe and Co too low in energy beside many of their compounds, so one that has been made can seem unstable, most of all where that element is among its competing phases.", "r²SCAN can give a metal moments that are too large, or that the real one lacks, and can choose the wrong order."], "caution": "Some of these results are doubtful; see the notes after them.", "values": {"sites": {"Ti": {"Vzz_1e21_V_per_m2": 3.71, "asymmetry": 0.23, "isotope": "49Ti", "quadrupole_coupling_size_MHz": 22.2, "highest_NQR_line_MHz": 4.72}, "Co": {"Vzz_1e21_V_per_m2": 2.61, "asymmetry": 0.0, "isotope": "59Co", "quadrupole_coupling_size_MHz": 26.5, "highest_NQR_line_MHz": 5.68}, "In": {"Vzz_1e21_V_per_m2": -9.11, "asymmetry": 0.76, "Vzz_axis": "at right angles to c", "isotope": "115In", "quadrupole_coupling_size_MHz": 170, "highest_NQR_line_MHz": 27.0}}}, "structure": {"cell": {"a": 7.08, "c": 3.069}, "sites": [["Ti", "3f", 0.422, 0, 0], ["Co", "2d", "1/3", "2/3", 0.5], ["In", "3g", 0.7603, 0, 0.5]], "relaxed_in": "r²SCAN", "starting_structure": "a calculated one, made by putting other elements into a structure from the Materials Project or the Crystallography Open Database and relaxing it with the learned potential PET-OMat"}, "ground_state": {"method": "r²SCAN", "program": "dft", "energy_above_hull_meV_per_atom": 44, "magnetic_order": "antiferromagnetic"}, "notes_on_the_results": {"notes": ["By Löwdin's projections, In's p orbital along the axis of Vzz holds 0.98 electrons, and the two across it 0.78 each on average. These counts move charge from anions to cations, so they compare only between sites with like neighbours, and to about 0.03 electron. In our tests an imbalance of under 0.2 electron followed the gradient poorly.", "At Ti and Co, a coarser mesh of k-points may change the gradient by up to a quarter, or by 0.04 × 10²¹ V/m² where it is small."]}, "run_times": {"this_property": ["r²SCAN single point with electric field gradients, 2 runs (8 atoms, spin-polarised): 57 s (1,701 k-points) and 1.9 min (3,888 k-points) on 16 vCPUs (AMD EPYC).", "r²SCAN single point (8 atoms, 784 k-points, spin-polarised): 45 s on 16 vCPUs (AMD EPYC).", "Together these used 57 vCPU-minutes."]}}